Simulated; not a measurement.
{"formula": "CoCr2Se3S", "space_group": "Cm", "property": "a calculation that gave no result", "of": {"calculation": "magnetocrystalline anisotropy", "settings": {"functional": "r2SCAN", "self-consistent": false}}, "method": {"name": "magnetocrystalline anisotropy, for the crystal as relaxed in r²SCAN", "program": "dft"}, "notes": ["The remaining notes are on the crystal's structure and ground state.", "r²SCAN's large moments can open a gap in a chalcogenide or pnictide of Fe, Co or Ni that is really a metal, as FeSe is, though a real gap may also be over twice as wide.", "r²SCAN can choose the wrong magnetic order, or give one to a crystal that really has none."], "structure": {"cell": {"a": 13.128, "b": 3.608, "c": 6.187, "beta": 118.71}, "sites": [["Co", "2a", 0, 0, 0], ["Cr", "2a", 0.2511, 0, 0.2605], ["Cr", "2a", 0.7366, 0, 0.6968], ["Se", "2a", 0.361, 0, 0.0139], ["Se", "2a", 0.6276, 0, 0.9507], ["Se", "2a", 0.8776, 0, 0.5347], ["S", "2a", 0.1249, 0, 0.4349]], "relaxed_in": "r²SCAN", "starting_structure": "a calculated one from the Materials Project"}, "ground_state": {"method": "r²SCAN", "program": "dft", "energy_above_hull_meV_per_atom": 43, "magnetic_order": "antiferromagnetic"}, "notes_on_the_results": {"notes": ["The anisotropy is not settled, since the spins' response to spin–orbit coupling comes out unstable. An unstable response may be the method's fault, or the calculated collinear order may be no minimum."]}, "run_times": {"this_calculation": ["r²SCAN single point with force-theorem magnetic anisotropy, stopped by an error, 3 runs (14 atoms, 80 k-points, spin-polarised): 85 s to 3.0 min each on 16 vCPUs (AMD EPYC), summing to 6.1 min."]}}